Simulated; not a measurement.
{"formula": "Li3HSe", "space_group": "Pm-3m", "property": "spin–orbit splittings at the band edges", "method": {"name": "r²SCAN with spin–orbit coupling", "program": "our DFT code", "known_error": "In our tests on 11 semiconductors with no atom heavier than tellurium, r²SCAN's split-off energies were typically 5% under the measured ones (in Carrier and Wei, arXiv:cond-mat/0403409), while its gaps are usually too narrow, and its spin splittings have had only one test against measurement (Sakano et al., arXiv:1205.3005)."}, "notes": ["The bands, and so the gap, were made self-consistent with spin–orbit coupling, with no atom moved.", "The crystal has an inversion, which with time reversal keeps every level twofold, so no band's spins are split.", "The remaining notes are on the crystal's structure and ground state.", "The gap in r²SCAN is typically 20 to 30% too narrow, by our tests."], "structure": {"cell": {"a": 3.935}, "sites": [["Li", "3c", 0, 0.5, 0.5], ["H", "1b", 0.5, 0.5, 0.5], ["Se", "1a", 0, 0, 0]], "relaxed_in": "r²SCAN", "starting_structure": "a calculated one from the Alexandria database"}, "values": {"r²SCAN_gap_without_the_coupling_eV": 4.23, "r²SCAN_gap_with_the_coupling_eV": 4.23, "valence_top_at": "M", "conduction_bottom_at": "X", "valence_spin_splitting_meV": 0, "valence_spin_splitting_coefficient_α_eV_Å": 0, "conduction_spin_splitting_meV": 0, "conduction_spin_splitting_coefficient_α_eV_Å": 0}, "ground_state": {"method": "r²SCAN", "program": "our DFT code", "energy_above_hull_meV_per_atom": 34, "magnetic_order": "none"}, "repeats": [{"of": "a study of the band edges with spin–orbit coupling", "report": ["VASP calculated the crystal again in r²SCAN with spin–orbit coupling, self-consistently and with no atom moved. VASP's levels were taken at the k-points of our DFT code's edges. The bands without the coupling are our DFT code's.", "Band gap with the coupling: 4.20 eV, indirect, from M to X.", "Without the coupling, neither edge is a threefold level that lies clear of the other bands, so no split-off energy is given.", "The crystal has an inversion, which with time reversal keeps every level twofold, so no band's spins are split."]}], "notes_on_the_results": {"notes": ["Without the coupling, neither edge is a threefold level that lies clear of the other bands, so no split-off energy is given."]}, "run_times": {"this_property": ["Our DFT code, r²SCAN+SOC single point with band energies (5 atoms, 128 k-points, with a search for the band edges over many further k-points): 4 s on 4 vCPUs (Intel Xeon)."]}}